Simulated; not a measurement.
{"formula": "CuAg3Au2", "space_group": "P-1", "property": "electric field gradients and quadrupole couplings", "method": {"name": "r²SCAN", "program": "dft", "known_error": "These runs use's own PAW data, which differ from the ground state's."}, "notes": ["The gradients are for atoms at rest. Vzz is the tensor's principal value of largest size. A coupling is the size of eQVzz/h, for the isotope's tabulated quadrupole moment Q (Stone, IAEA, INDC(NDS)-0833, 2021). A site's number counts its element's sites in the structure's order.", "Spin–orbit coupling is left out, which can move the gradients at and beside Au. In our tests it moved some heavy elements' by next to nothing, and Bi's in Bi₂Se₃ by over half."], "caution": "Some of these results are doubtful; see the notes after them.", "structure": {"cell": {"a": 5.001, "b": 6.448, "c": 6.967, "alpha": 112.32, "beta": 91.98, "gamma": 105.85}, "sites": [["Cu", "2i", 0.1257, 0.1222, 0.3706], ["Ag", "2i", 0.0287, 0.3604, 0.7804], ["Ag", "2i", 0.2929, 0.6183, 0.542], ["Ag", "2i", 0.3763, 0.376, 0.1254], ["Au", "2i", 0.2026, 0.8741, 0.9593], ["Au", "2i", 0.4306, 0.1162, 0.6951]], "relaxed_in": "r²SCAN", "starting_structure": "a calculated one from the Alexandria database"}, "values": {"sites": {"Cu": {"Vzz_1e21_V_per_m2": -1.0, "asymmetry": 0.25, "isotope": "63Cu", "quadrupole_coupling_size_MHz": 5.31, "highest_NQR_line_MHz": 2.68}, "Ag1": {"Vzz_1e21_V_per_m2": 2.21, "asymmetry": 0.04}, "Ag2": {"Vzz_1e21_V_per_m2": 1.75, "asymmetry": 0.42}, "Ag3": {"Vzz_1e21_V_per_m2": 2.37, "asymmetry": 0.69}, "Au1": {"Vzz_1e21_V_per_m2": 2.61, "asymmetry": 0.66, "Vzz_axis": "at 57° to its shortest bond (to Cu)", "isotope": "197Au", "quadrupole_coupling_size_MHz": 34.5, "highest_NQR_line_MHz": 18.4}, "Au2": {"Vzz_1e21_V_per_m2": -3.2, "asymmetry": 0.54, "Vzz_axis": "at 57° to its shortest bond (to Cu)", "isotope": "197Au", "quadrupole_coupling_size_MHz": 42.4, "highest_NQR_line_MHz": 22.2}}}, "ground_state": {"method": "r²SCAN", "program": "dft", "energy_above_hull_meV_per_atom": 52, "magnetic_order": "none"}, "notes_on_the_results": {"notes": ["At Au1, a coarser mesh of k-points changes the gradient by 15%.", "At Au2, a coarser mesh of k-points changes the gradient by 12%.", "By Löwdin's projections in the DFT code, Au1's d orbitals hold 9.79 electrons, and dxy + dx²−y² − (dxz + dyz)/2 − dz² is 0.00, with z along the axis of Vzz; Au2's d orbitals hold 9.79 electrons, and dxy + dx²−y² − (dxz + dyz)/2 − dz² is 0.00, with z along the axis of Vzz. These counts move charge from anions to cations, so they compare only between sites with like neighbours, and to about 0.03 electron. A positive imbalance makes Vzz more positive, but uneven p orbitals, which aren't counted, often outweigh it.", "The gradient at Au1 and Au2 is less sure than the known error says. Those of linear gold(I) were 11 to 38% too small, and those of square-planar gold(III) up to 1.9 mm/s off, most of all where the measured one is near zero.", "At Cu, Ag1, Ag2 and Ag3, a coarser mesh of k-points may change the gradient by up to a quarter, or by 0.04 × 10²¹ V/m² where it is small."]}, "run_times": {"this_property": ["r²SCAN single point with electric field gradients (12 atoms, 1,053 k-points): 1.8 min on 16 vCPUs (Intel Xeon).", "r²SCAN single point with electric field gradients on a coarser k-mesh as a check (12 atoms, 490 k-points): 48 s on 16 vCPUs (Intel Xeon).", "r²SCAN single point (12 atoms, 480 k-points): 29 s on 16 vCPUs (AMD EPYC).", "Together these used 50 vCPU-minutes."]}}